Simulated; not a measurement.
{"formula": "LiCrHfSe4", "space_group": "P2/m", "property": "Bader charges", "method": {"name": "r²SCAN, with Bader's analysis of the density", "program": "our DFT code", "known_error": "In our tests on over 100 crystals, our DFT code's and VASP's mean charges of an element differed by 0.01 e in the median, and by about 0.3 e at most, in perchlorates, where our DFT code's match a calculation with all the electrons."}, "notes": ["A Bader charge is not an oxidation state: in a salt it's usually smaller, and in an alloy it also counts how the atoms share the space.", "Our own script averages the atoms' charges, and gives any maximum of the density on a bond between two like atoms of a non-metal or metalloid to those atoms.", "The values leave out spin–orbit coupling.", "The remaining notes are on the crystal's structure and ground state.", "With spin–orbit coupling a gap in r²SCAN is usually too narrow, so it needn't be nearer the real one than the gap without.", "r²SCAN can choose the wrong magnetic order, or give one to a crystal that really has none."], "caution": "The crystal's structure or ground state is in some doubt; see the notes after the results.", "structure": {"cell": {"a": 6.419, "b": 3.734, "c": 6.477, "beta": 89.95}, "sites": [["Li", "1a", 0, 0, 0], ["Cr", "1c", 0, 0, 0.5], ["Hf", "1h", 0.5, 0.5, 0.5], ["Se", "2m", 0.3262, 0, 0.2649], ["Se", "2n", 0.1551, 0.5, 0.7277]], "relaxed_in": "r²SCAN", "starting_structure": "a calculated one, made by putting other elements into a structure from the Materials Project or the Crystallography Open Database and relaxing it with the learned potential PET-OMat"}, "values": {"mean_charges_e": {"Li": 0.9, "Cr": 1.26, "Hf": 2.12, "Se": -1.07}, "mean_basin_volumes_Å3": {"Li": 3.8, "Cr": 10.8, "Hf": 13.0, "Se": 31.9}}, "ground_state": {"method": "r²SCAN", "program": "our DFT code", "energy_above_hull_meV_per_atom": 5, "magnetic_order": "antiferromagnetic"}, "notes_on_the_results": {"notes": ["The remaining notes are on the crystal's structure and ground state.", "Without a U, the gap in r²SCAN of a compound with moments on an open d shell can be several times too narrow."]}, "run_times": {"this_property": ["Our DFT code, r²SCAN single point with Bader charges (14 atoms, 112 k-points, spin-polarised): 13 s on 16 vCPUs (AMD EPYC)."]}}